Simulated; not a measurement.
{"formula": "V6PtSn", "space_group": "Pm-3", "property": "optical response and colour of a metal", "method": {"name": "r²SCAN", "program": "dft", "known_error": "In our tests on 21 metals, its reflectance near 633 nm missed the measured one by 4 percentage points in the median, but by 19 to 28 in copper, TiN and AuAl₂, and in an earlier test by 38 in VN."}, "notes": ["The spectrum is that of independent particles, without local fields or spin–orbit coupling. The free electrons' damping isn't calculated, but taken as 0.1 eV. The transitions between bands are smeared by 0.1 eV, and their lifetimes, which would smooth peaks and dips, are left out.", "A reflectance is a flat surface's at normal incidence, and the colour is that of its mirror reflection in daylight. They and ε are means over polarisations. The film is free-standing and has that mean ε, and the sunlight is AM1.5G. The sphere is far smaller than the wavelength, and a value for a range is a mean over photon energy.", "These are the figures of the magnetic order that is given, and can change much with that order. The plasma energy and colour can be far off if the moments are false. Its magnetic order, with its orbitals, has less symmetry than the structure, and so adds to any difference between polarisations. Domains, or warmth, would average that part out.", "The lowest plasmon is taken as the first energy at which ε₁ rises through zero with an ε₂ under 2, or under 5 if that zero is sharp. The strongest peak of energy loss can lie far higher. Over 8 eV ε₁ often grazes zero, so the plasmon can be many eV wide, and another zero could have counted. Its energy hasn't been tested against measurement."], "caution": "The crystal's structure or ground state is in some doubt; see the notes after the results.", "structure": {"cell": {"a": 4.888}, "sites": [["V", "6f", 0.2411, 0, 0.5], ["Pt", "1a", 0, 0, 0], ["Sn", "1b", 0.5, 0.5, 0.5]], "relaxed_in": "r²SCAN", "starting_structure": "a calculated one from the Open Quantum Materials Database"}, "values": {"unscreened_plasma_energy_of_free_electrons_eV": 1.73, "polarisation_of_plasmon_and_onset": "in the direction in which the crystal conducts best", "lowest_plasmon_eV": 17.46, "interband_onset_eV": null, "reflectance_percent": {"450 nm": 60, "550 nm": 63, "633 nm": 63, "650 nm": 63}, "permittivity_at_633_nm": {"ε1": -2.5, "ε2": 33}, "interband_ε2": {"0.5 eV": 87, "0.75 eV": 52, "1 eV": 46, "1.25 eV": 48, "1.5 eV": 46, "2 eV": 32, "3 eV": 18, "5 eV": 9.6}, "plasmonic_quality_−ε1/ε2_at_633_nm": 0.08, "colour_CIELAB": {"L*": 83, "a*": 0, "b*": 2, "C*": 2}, "sunlight_absorbed_by_an_opaque_piece_percent": 37, "daylight_through_a_10_nm_film_percent": 15, "width_of_hyperbolic_range_eV": null, "absorption_of_a_small_sphere_in_water_um2_per_um3": {"400 to 700 nm": 11, "700 to 1350 nm": 3.0}, "mean_interband_ε2_from_800_to_2500_nm": 52}, "ground_state": {"method": "r²SCAN", "program": "dft", "energy_above_hull_meV_per_atom": 65, "magnetic_order": "antiferromagnetic"}, "notes_on_the_results": {"notes": ["The free electrons' plasma energy is 1.73 eV (1.9 at 55° from c, 1.6 at 36° from c and 1.6 at 41° from b). The plasmon is given for light polarised in the direction in which the crystal conducts best. That polarisation's ε₁ first rises through zero at 0.70 eV, but with an ε₂ of 57 that is too damped to count as a plasmon. The lowest zero that is sharp, or has little loss, is the plasmon at 17.46 eV.", "For light polarised in the direction in which the crystal conducts best, the ε₂ of the transitions between bands is already over 1 at 0.3 eV, the lowest energy that is looked at, so no onset is given. A clear window, in which it stays under 1 just above the plasmon, is looked for only where the plasmon lies under 5 eV.", "At 633 nm, depending on the polarisation, the reflectance runs from 61 to 64%, a contrast of 3 points.", "The absorption of a small sphere of it in water has no strong, clear peak between 0.5 and 5 eV, but rises to 56 μm² per μm³ by 5 eV. The sphere's plasmon needs ε₁ near −3.5 and a small ε₂.", "From 0.3 eV, the lowest energy that is looked at, to 0.70 eV, ε₁ is negative for one polarisation and positive for another. But to count as hyperbolic it has to be larger in size than ε₂ in both, and no such range is 0.05 eV wide. Within that stretch it comes nearest at 0.34 eV, where ε is −24 + 172i at 55° from b and 19 + 138i at 40° from b.", "The order of its spins splits polarisations that the structure makes alike, so its contrast between polarisations and any hyperbolic range may owe something to that order, and aren't given as values.", "The remaining notes are on the crystal's structure and ground state.", "DFT often gives a metal weak moments that the real one lacks, so this one's may not be real.", "In its magnetic order, a distortion strains the crystal by up to 0.8% and shifts atoms by up to 0.02 Å, which is averaged out in the structure that is given."]}, "run_times": {"this_property": ["r²SCAN single point with independent-particle optics (8 atoms, 686 k-points, 129 bands, k·p interpolation between the k-points, spin-polarised): 92 s on 16 vCPUs (AMD EPYC)."]}}